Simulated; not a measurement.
{"formula": "C7H12AgN5S3", "space_group": "P-1", "property": "spin–orbit splittings at the band edges", "method": {"name": "r²SCAN with spin–orbit coupling", "program": "dft", "known_error": "In our tests on 11 semiconductors with no atom heavier than tellurium, r²SCAN's split-off energies were typically 5% under the measured ones (in Carrier and Wei, arXiv:cond-mat/0403409), while its gaps are usually too narrow, and its spin splittings have had only one test against measurement (Sakano et al., arXiv:1205.3005)."}, "notes": ["The bands, and so the gap, were made self-consistent with spin–orbit coupling, with no atom moved.", "The crystal has an inversion, which with time reversal keeps every level twofold, so no band's spins are split.", "Coordinates of k are in the reciprocal axes of the conventional cell.", "The remaining notes are on the crystal's structure and ground state.", "r²SCAN+rVV10 puts Cu's and Ag's filled d levels too high, so such a compound's gap is typically 0.6 to 1.1 eV too narrow, and can close."], "values": {"r²SCAN_gap_without_the_coupling_eV": 3.71, "r²SCAN_gap_with_the_coupling_eV": 3.7, "valence_top_at": "zone-boundary point k = (0.5, 0, −0.5)", "conduction_bottom_at": "near k = (−0.17, 0.04, 0.04)", "valence_spin_splitting_meV": 0, "valence_spin_splitting_coefficient_α_eV_Å": 0, "conduction_spin_splitting_meV": 0, "conduction_spin_splitting_coefficient_α_eV_Å": 0}, "structure": {"cell": {"a": 5.669, "b": 8.742, "c": 11.69, "alpha": 91.95, "beta": 96.66, "gamma": 102.16}, "sites": [["Ag", "2i", 0.0571, 0.4411, 0.3539], ["C", "2i", 0.0711, 0.223, 0.0393], ["C", "2i", 0.0672, 0.2107, 0.584], ["C", "2i", 0.0757, 0.9958, 0.3052], ["C", "2i", 0.083, 0.6679, 0.1229], ["C", "2i", 0.2775, 0.9806, 0.4015], ["C", "2i", 0.2776, 0.3392, 0.9945], ["C", "2i", 0.3935, 0.8684, 0.8075], ["N", "2i", 0.1197, 0.137, 0.6783], ["N", "2i", 0.1312, 0.7835, 0.0516], ["N", "2i", 0.1448, 0.4146, 0.9061], ["N", "2i", 0.1517, 0.8598, 0.4699], ["N", "2i", 0.4048, 0.9844, 0.8635], ["H", "2i", 0.0181, 0.1067, 0.3157], ["H", "2i", 0.0288, 0.2667, 0.1217], ["H", "2i", 0.1138, 0.108, 0.0498], ["H", "2i", 0.1314, 0.9862, 0.2197], ["H", "2i", 0.2266, 0.4918, 0.8524], ["H", "2i", 0.2368, 0.8075, 0.5337], ["H", "2i", 0.2822, 0.165, 0.7289], ["H", "2i", 0.2968, 0.8579, 0.0562], ["H", "2i", 0.3459, 0.0909, 0.4527], ["H", "2i", 0.3753, 0.4239, 0.0632], ["H", "2i", 0.4037, 0.2802, 0.956], ["H", "2i", 0.4274, 0.9421, 0.3667], ["S", "2i", 0.2556, 0.37, 0.5395], ["S", "2i", 0.286, 0.6316, 0.2324], ["S", "2i", 0.386, 0.708, 0.7277]], "relaxed_in": "r²SCAN+rVV10", "starting_structure": "a measured one from the Crystallography Open Database"}, "ground_state": {"method": "r²SCAN+rVV10", "program": "dft", "energy_above_hull_meV_per_atom": 133, "magnetic_order": "none"}, "notes_on_the_results": {"notes": ["Without the coupling, neither edge is a threefold level that lies clear of the other bands, so no split-off energy is given."]}, "run_times": {"this_property": ["r²SCAN single point, 2 runs (56 atoms): 11 s (84 k-points) and 14 s (24 k-points) on 16 vCPUs.", "r²SCAN single point with band energies, 3 runs (56 atoms, 24 k-points): from 7 s (bands at 15 k-points) to 40 s (bands at 59 k-points) on 16 vCPUs, summing to 81 s.", "r²SCAN+SOC single point with band energies (56 atoms, 24 k-points, with a search for the band edges over many further k-points): 19 s on 16 vCPUs (AMD EPYC).", "Together these used 33 vCPU-minutes."]}}